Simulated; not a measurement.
{"formula": "BaPd4BiP2", "space_group": "P4/mmm", "property": "electric field gradients and quadrupole couplings", "method": {"name": "r²SCAN", "program": "dft", "known_error": "In our tests on 74 crystals, 83 quadrupole couplings of various elements lay typically 10% from the measured ones, and within 25% four times in five, though small ones can be far off."}, "notes": ["The gradients are for atoms at rest. Vzz is the tensor's principal value of largest size. A coupling is the size of eQVzz/h, for the isotope's tabulated quadrupole moment Q (Stone, IAEA, INDC(NDS)-0833, 2021, and for Bi arXiv:2503.19488). The gradients are calculated with harder PAW data than usual, which can change the gradients at elements other than Bi by about a tenth.", "Spin–orbit coupling is left out, which can move the gradients at and beside Bi. In our tests it moved some heavy elements' by next to nothing, and Bi's in Bi₂Se₃ by over half."], "caution": "Some of these results are doubtful; see the notes after them.", "values": {"sites": {"Ba": {"Vzz_1e21_V_per_m2": -8.64, "asymmetry": 0.0, "isotope": "137Ba", "quadrupole_coupling_size_MHz": 49.3, "highest_NQR_line_MHz": 24.6}, "Pd": {"Vzz_1e21_V_per_m2": null}, "Bi": {"Vzz_1e21_V_per_m2": 7.95, "asymmetry": 0.0, "Vzz_axis": "along c", "isotope": "209Bi", "quadrupole_coupling_size_MHz": 81.1, "highest_NQR_line_MHz": 13.5}, "P": {"Vzz_1e21_V_per_m2": -1.71, "asymmetry": 0.0}}}, "structure": {"cell": {"a": 4.171, "c": 9.846}, "sites": [["Ba", "1a", 0, 0, 0], ["Pd", "4i", 0, 0.5, 0.3016], ["Bi", "1b", 0, 0, 0.5], ["P", "2h", 0.5, 0.5, 0.1922]], "relaxed_in": "r²SCAN", "starting_structure": "a calculated one from the Alexandria database"}, "ground_state": {"method": "r²SCAN", "program": "dft", "energy_above_hull_meV_per_atom": 80, "magnetic_order": "none"}, "notes_on_the_results": {"notes": ["In 10²¹ V/m², Vzz comes out as +6.11 (asymmetry 0.68) at Pd. That isn't given as a value, since it's what is left of large parts that cancel, on which our codes have disagreed.", "By Löwdin's projections, Bi's p orbital along the axis of Vzz holds 1.01 electrons, and the two across it 1.07 each on average. These counts move charge from anions to cations, so they compare only between sites with like neighbours, and to about 0.03 electron. In our tests an imbalance of under 0.2 electron followed the gradient poorly.", "At Ba and P, a coarser mesh of k-points may change the gradient by up to a quarter, or by 0.04 × 10²¹ V/m² where it is small."]}, "run_times": {"this_property": ["r²SCAN single point with electric field gradients (8 atoms, 2,352 k-points, 800 eV cutoff): 30 s on 16 vCPUs (AMD EPYC).", "r²SCAN single point with electric field gradients (8 atoms, 1,152 k-points, 800 eV cutoff): 78 s on 4 vCPUs (AMD EPYC).", "r²SCAN single point (8 atoms, 576 k-points): 26 s on 4 vCPUs (AMD EPYC).", "Together these used 15 vCPU-minutes."]}}